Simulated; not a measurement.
{"formula": "W4Cr5", "space_group": "I4/mmm", "property": "relaxed structure and formation energy", "method": {"name": "r²SCAN", "program": "dft", "known_error": "On magnetic metals in our tests, it missed measured formation enthalpies by 0.08 eV per atom and volumes by 2% on average. Its competing phases and elements may have used any of our builds. Put on one zero, their energies agreed within 0.13 meV per atom in nine of ten, but about one magnetic run in fifty ended in another state."}, "notes": ["A learned potential took the relaxation's first steps, and DFT finished it. No distortion of lower symmetry was looked for, except any that an order of spins or orbitals brings, so the crystal may be unstable against one.", "The values with spin–orbit coupling rest on a further run, with no atom moved and the spins started along c. All the others leave it out.", "The hull is built from a list of measured and predicted phases of these elements, in the same method. Most of those were relaxed by a learned potential and then loosely by DFT, which in a few left the potential's cell as it was.", "In our tests the cohesive energies of 22 transition metals missed by 0.4 eV per atom on average, and a compound carries its elements' errors in proportion.", "The states at the Fermi level are averaged over about 0.1 eV.", "A label such as Cr1 counts that element's sites, in the structure's order.", "The formation energy is relative to bcc W and antiferromagnetic bcc Cr.", "Our list of phases has no other structure of this formula, so none was compared.", "r²SCAN puts the magnetic metals Cr, Fe and Co too low in energy beside many of their compounds, so one that has been made can seem unstable, most of all where that element is among its competing phases. In our tests, the formation energies of CoSb, Co₂P, Zr₂Co, HfCo₂, FeGe, FeSi and Cr₃Si lay about 0.1 to 0.2 eV per atom above measured ones, but those of Pt's alloys with Cr or Fe (CrPt₃, FePt, FePt₃ and Fe₃Pt) lay about as far below.", "r²SCAN can give a metal moments that are too large, or that the real one lacks, and can choose the wrong order.", "r²SCAN's large moments on Cr made several metals' volumes over 5% too large in our tests."], "structure": {"cell": {"a": 9.12, "c": 3.053}, "sites": [["W", "8i", 0.328, 0, 0], ["Cr", "2a", 0, 0, 0], ["Cr", "8h", 0.3347, 0.3347, 0]], "relaxed_in": "r²SCAN", "before_relaxation": {"source": "a calculated one from the Alexandria database", "space_group": "I4/mmm", "cell": {"a": 9.044, "c": 3.039}, "sites": [["W", "8i", 0.3234, 0, 0], ["Cr", "2a", 0, 0, 0], ["Cr", "8h", 0.3366, 0.3366, 0]]}}, "values": {"formation_energy_eV_per_atom": 0.16, "energy_above_hull_meV_per_atom": 160, "cohesive_energy_eV_per_atom": 5.32, "band_gap_eV": 0.0, "states_at_fermi_level_per_eV_per_atom": 0.27, "unenhanced_sommerfeld_coefficient_mJ_per_K2_per_mol_of_atoms": 0.64, "density_g_per_cm3": 13.02, "volume_Å3_per_atom": 14.11, "magnetic_order": "antiferromagnetic", "kind_of_order_is_decided_in_this_method": true, "net_moment_μB_per_formula_unit": 0.0, "formation_energy_with_spin_orbit_eV_per_atom": 0.168, "band_gap_with_spin_orbit_eV": 0.0, "states_at_fermi_level_with_spin_orbit_per_eV_per_atom": 0.25, "dimensions_of_bonding": 3, "is_polar": false, "nearest_neighbours_Å": {"W–Cr": 2.61, "Cr–Cr": 2.62}, "neighbours": {"W": "7 Cr (4 at 2.61, 1 at 2.99 and 2 at 3.05 Å) and 7 W (4 at 2.69, 2 at 3.05 and 1 at 3.14 Å)", "Cr1": "10 Cr (8 at 2.62 and 2 at 3.05 Å) and 4 W at 2.99 Å", "Cr2": "6 W (4 at 2.61 and 2 at 3.05 Å) and 8 Cr (4 at 2.62 to 2.67 and 4 at 3.01 to 3.05 Å)"}, "lowest_mixture_of_other_formulas": [{"formula": "Cr", "share_of_atoms": 0.556}, {"formula": "W", "share_of_atoms": 0.444}], "energy_above_that_mixture_meV_per_atom": 160}, "notes_on_the_results": {"notes": ["Its electrons could fill whole bands, but these overlap the next by at least 0.77 eV."]}, "run_times": {"relaxation_and_ground_state": ["The learned potential PET-OMat, first guess at the structure, which DFT may not use (9 atoms): 9 s on 4 vCPUs (Intel Xeon).", "r²SCAN single point, 9 runs (spin-polarised): from 27 s (9 atoms, 81 k-points) to 25 min (18 atoms, 160 k-points, light settings) on 4 vCPUs, summing to 70 min.", "r²SCAN relaxation, 5 runs: from 24 s (9 atoms, 375 k-points, 6 steps) to 59 s (18 atoms, 144 k-points, spin-polarised, 6 steps) on 4 vCPUs, summing to 2.9 min.", "r²SCAN single point, 16 runs: from 4 s (9 atoms, 375 k-points, light settings) to 3.1 min (9 atoms, 375 k-points, spin-polarised, light settings) on 4 vCPUs, summing to 12 min.", "r²SCAN single point with band energies, 3 runs (18 atoms, 352 k-points, spin-polarised): from 80 s (bands at 21 k-points) to 3.2 min (bands at 114 k-points) on 4 vCPUs (Intel Xeon), summing to 6.4 min.", "r²SCAN single point with band energies (18 atoms, 352 k-points, bands at 315 k-points, spin-polarised): 5 s on one H100 GPU.", "r²SCAN single point with density of states (18 atoms, 108 k-points, 864-point k-mesh for the density of states, spin-polarised): 61 s on 4 vCPUs (Intel Xeon 6975P-C).", "r²SCAN+SOC single point with density of states (18 atoms, 108 k-points, 864-point k-mesh for the density of states): 6 s on one H100 GPU.", "Together these used 6.2 vCPU-hours and 11 s of an H100."]}}